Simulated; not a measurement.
{"formula": "LaNi2SnN", "space_group": "Cmcm", "property": "plasma frequency and Fermi velocity", "method": {"name": "r²SCAN", "program": "The DFT code and BoltzTraP2 26.3.1", "known_error": "In our tests on 28 metals, its plasma frequencies missed the measured ones by 13% in the median and were mostly too high, most of all in the magnets Fe and FeSn, at 1.7 and 2.6 times the measured."}, "notes": ["BoltzTraP2 interpolated the bands from 561 irreducible k-points. The sums over the Fermi surface are at 300 K, without spin–orbit coupling. The plasma frequency is Drude's, unscreened. All electrons are taken to have one mean free path λ, which isn't calculated. Correlations that make electrons heavier are left out."], "structure": {"cell": {"a": 3.737, "b": 12.169, "c": 7.192}, "sites": [["La", "4c", 0, 0.4665, 0.25], ["Ni", "8f", 0, 0.1513, 0.0494], ["Sn", "4c", 0, 0.7346, 0.25], ["N", "4a", 0, 0, 0]], "relaxed_in": "r²SCAN", "starting_structure": "a calculated one from the Alexandria database"}, "values": {"plasma_frequency_eV": 2.52, "rms_fermi_velocity_1e5_m_per_s": 2.67, "resistivity_times_mean_free_path_1e-16_ohm_m2": 22.3, "lowest_plasma_frequency_eV": 1.84, "highest_plasma_frequency_eV": 2.87, "resistivity_times_mean_free_path_along_best_axis_1e-16_ohm_m2": 18.2, "resistivity_times_mean_free_path_along_worst_axis_1e-16_ohm_m2": 37.1}, "ground_state": {"method": "r²SCAN", "program": "dft", "energy_above_hull_meV_per_atom": 94, "magnetic_order": "none"}, "notes_on_the_results": {"notes": ["The plasma frequency is 2.87 eV along a, 2.72 along c and 1.84 along b, with a root mean square of 2.52. On their own k-mesh, these sums have 0.55 states per eV and atom at the Fermi level.", "The resistivity times λ is 18.2 × 10⁻¹⁶ Ω m² along a, 19.1 along c and 37.1 along b, with a harmonic mean of 22.3."]}, "run_times": {"this_property": ["r²SCAN single point with band energies, 5 runs (10 atoms, 288 k-points): from 9 s (bands at 102 k-points) to 17 s (bands at 561 k-points) on 16 vCPUs (Intel Xeon), summing to 71 s.", "BoltzTraP2, band interpolation and Boltzmann transport, 3 runs (10 atoms): from 3 s (7 bands, 102 irreducible k-points) to 5 s (8 bands, 561 irreducible k-points) on 4 vCPUs (AMD EPYC), summing to 12 s.", "Together these used 20 vCPU-minutes."]}}